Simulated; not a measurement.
{"formula": "CsPbI3", "space_group": "Pnma", "property": "the gap in a hybrid whose share of exact exchange follows the crystal's screening", "method": {"name": "a dielectric-dependent hybrid, starting from the crystal as relaxed in r²SCAN+rVV10", "program": "dft", "run_in": "DD-r²SCANH with spin–orbit coupling", "in_general": "DD-r²SCANH is r²SCAN with a share 1/ε∞ of exact exchange at every range. Elements beyond Ni bring spin–orbit coupling, except beside some lanthanides. Zero-point motion, narrowing wide gaps by up to 1 eV, is omitted. Allowing for both, over 39 solids (Riemelmoser et al., 2026, Nat. Commun. 17, 8323) its mean error was 0.1 eV for gaps under 4.5 eV and 0.4 above. HSE06 rivals it only below 2 eV. The DFT code gives the permittivity and the levels, and our own scripts find the band edges among them.", "caveats": ["This hybrid has no fitted number, but its authors chose r²SCAN as its base by agreement with measured band gaps, and this crystal may have been among those compared.", "Two forms have this group. This is the black perovskite, and the yellow form is calculated apart."]}, "structure": {"cell": {"a": 9.057, "b": 12.462, "c": 8.275}, "sites": [["Cs", "4c", 0.09, 0.25, 0.4608], ["Pb", "4a", 0, 0, 0], ["I", "4c", 0.4975, 0.25, 0.5826], ["I", "8d", 0.1898, 0.5392, 0.6788]], "relaxed_in": "r²SCAN+rVV10", "starting_structure": "a measured one from the Crystallography Open Database"}, "values": {"band_gap_by_DD-r²SCANH_in_eV": 1.77, "excess_of_the_least_direct_gap_over_the_band_gap_by_DD-r²SCANH_in_eV": 0, "electronic_permittivity_by_r²SCAN": 4.98}, "notes_on_the_results": {"notes": ["The DFT code calculated the crystal as relaxed in r²SCAN+rVV10, with no atom moved, in the dielectric-dependent hybrid DD-r²SCANH, which here is r²SCAN with 20.1% exact exchange at every range.", "That share is the inverse of the electronic permittivity, which by perturbation theory in r²SCAN is 4.98, the mean of the principal values 4.75, 5.02 and 5.17.", "Band gap in DD-r²SCANH, with spin–orbit coupling: 1.77 eV, direct, at Γ. Without the coupling the band gap is 2.94 eV. The change that the coupling makes was found on a coarser k-mesh."]}, "run_times": {"this_calculation": ["r²SCAN DFPT permittivity and Born charges with their ground state (20 atoms, 24 k-points, 90-point k-mesh for the density and further k-points of its own for the field's response): 8.4 min on 16 vCPUs (Intel Xeon).", "r²SCAN-based global hybrid single point with band energies, 2 runs (20 atoms): 2.2 min (4 k-points, bands at 3 k-points) and 2.2 min (8 k-points, bands at 1 k-point) on 32 vCPUs (AMD EPYC).", "r²SCAN+SOC single point with band energies (20 atoms, 8 k-points, with a search for the band edges over many further k-points): 30 s on 16 vCPUs (AMD EPYC).", "r²SCAN-based global hybrid+SOC single point (20 atoms, 4 k-points): 13 min on 32 vCPUs (AMD EPYC).", "Together these used 12 vCPU-hours."]}}